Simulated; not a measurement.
{"title": "The residual resistivity of Ir (fcc) with As on sites of Ir, 12.0 for each 100 of all its sites", "composition, at.%": {"Ir": 88.0, "As": 12.0}, "the perfect crystal": "Ir (fcc), Fm-3m (225)", "series": ["The residual resistivity of Ir (fcc) with As on sites of Ir", "The residual resistivity of Ir (fcc) with defects, about 12 for each 100 of all the crystal's sites", "The residual resistivity of metals with As on sites of the host, about 12 for each 100 of all the crystal's sites"], "method": "The Kubo–Greenwood formula, summed by our own script on the levels and velocities of plane-wave PAW DFT in VASP 6.6.1, in r²SCAN, PBEsol and LDA, all on structures that PBEsol relaxed at 400 eV on 2×2×2 k-points. Each method has one self-consistent run on each cell, on 8 other inequivalent k-points, at 400 eV, with a Gaussian smearing of 0.1 eV and the PBE PAW datasets As and Ir. The runs have no spin, and no moments were tried. A periodic cell conducts perfectly by itself, so each one's conductivity, as a mean over directions, was summed with an added scattering rate η of 0.1 to 0.5 eV (a Lorentzian's half width), and fitted to 1/(ρ + aη) + cη. The result is the cells' mean ρ, and the extrapolation is our own. The atoms are at rest, so it leaves out phonons, as well as grain boundaries, surfaces, spin–orbit coupling and localisation beyond the cell.", "structures found by": "Three supercells of different shapes each had 208 Ir sites. In each, 25 random Ir atoms were replaced by As. Each cell was shaken and relaxed on the learned potential PET-MAD, and PBEsol then relaxed its atoms and its cell. The disorder is frozen in, and wasn't annealed. We didn't calculate whether the crystal would hold so much, or would hold it in this form, so a real film may instead have other defects, clusters or a second phase.", "our tests": "We compared about 680 of our results with about 3 defects for each 100 sites, in PBEsol, with the dilute limit by another method and program, which they needn't match exactly. In hosts with ample carriers, about 530 defects with no spin gave a median of 0.99 times that limit, with four fifths between 0.78 and 1.22 times, and all between 0.3 and 2.5. Another 70 weak scatterers, whose limit is under 5 µΩ·cm, gave 0.8 to 2.3 times, and 34 that were run with spin 0.2 to 1.9. In semimetals and other hosts with few carriers, 46 gave 0.1 to 3.3 times. That leaves out the cases that we call unresolved and ten whose guests lay in another place, and no larger amount was compared. The functionals share these errors, so their spread is no bound on them.", "lab check": "This method narrowly passed its lab check on crystals. r²SCAN (or PBEsol, for three with moments) was off by a factor of 1.32 on average, where our limit for passing is 1.35, against the measured residual resistivities of 21 crystals with 2 to 26% of vacancies or solutes. It gave 0.6 to 1.3 times the measured value, but 3.5 times for one nitride whose perfect crystal is unstable. It put in the right order all ten pairs that differ only in amount, and whose measured values differ by over 20%. None had interstitials or exchanged atoms, and none was of NiAl, TiN, Ru, Mo, Rh or Ir.", "doubts": ["Spin–orbit coupling, which these values lack, raised the resistivity of a lone defect of their sort by 16% in our other runs."], "results": {"r²SCAN": {"the residual resistivity, in µΩ·cm": 54.3, "the same from each cell alone, µΩ·cm": [54.6, 55.1, 53.3], "the same from η of 0.2 to 0.6 eV, µΩ·cm": 54.6, "the same for the perfect crystal, which should give zero, µΩ·cm": 0.1, "states at the Fermi level, per eV and atom": 0.88, "the perfect crystal's states there": 0.81}, "PBEsol": {"the residual resistivity, in µΩ·cm": 52.3, "the same from each cell alone, µΩ·cm": [52.4, 53.4, 51.1], "the same from η of 0.2 to 0.6 eV, µΩ·cm": 52.6, "the same for the perfect crystal, which should give zero, µΩ·cm": 0.1, "states at the Fermi level, per eV and atom": 0.94, "the perfect crystal's states there": 0.84}, "LDA": {"the residual resistivity, in µΩ·cm": 51.7, "the same from each cell alone, µΩ·cm": [51.7, 52.8, 50.5], "the same from η of 0.2 to 0.6 eV, µΩ·cm": 52.0, "the same for the perfect crystal, which should give zero, µΩ·cm": 0.1, "states at the Fermi level, per eV and atom": 0.94, "the perfect crystal's states there": 0.84}}, "the methods' range, as % of their mean": 5, "the resistivity over the number of defects for each 100 of all the sites, µΩ·cm": {"r²SCAN": 4.5, "PBEsol": 4.4, "LDA": 4.3}, "each element's rough share of the states at the Fermi level within the atoms' spheres, in r²SCAN, %": {"Ir": 97, "As": 3}, "the relaxed cells, in PBEsol": {"density, g/cm³": 20.6, "the perfect crystal's density, g/cm³": 22.6, "swelling over the perfect crystal with as many sites, % by volume (unsure by 0.5 points or more)": 1.7, "the largest principal strain of any cell against the perfect crystal, at equal volumes, % (unsure by up to 2 points)": 0.3, "rms move of the atoms from their sites, Å": 0.1, "shortest and typical distance from an atom of the first element to the nearest of the second, Å": {"As–As": [2.84, 3.02], "As–Ir": [2.5, 2.56], "Ir–Ir": [2.58, 2.68]}}, "the first cell": {"vectors, Å": [[3.858, -9.658, 9.652], [3.831, -7.718, -11.563], [13.468, 5.796, 0.015]], "atoms, Å": [["As", 15.39, -13.65, -2.04], ["As", 19.24, -9.65, -1.84], ["As", 15.4, -11.4, -0.02], ["As", 7.69, -5.99, -9.59], ["As", 5.76, -9.69, -7.97], ["As", 11.48, -3.98, -7.63], ["As", 5.77, -11.64, -5.63], ["As", 15.37, -5.75, -1.89], ["As", 9.49, -13.35, 0.02], ["As", 5.83, -7.77, -5.85], ["As", 7.68, -9.64, -1.91], ["As", 13.46, -9.75, 3.78], ["As", 5.68, -5.8, -3.81], ["As", 9.66, -4.05, -1.95], ["As", 17.37, -3.78, 5.74], ["As", 19.2, -7.75, 3.81], ["As", 5.68, -3.86, -1.72], ["As", 7.56, -1.74, -2.03], ["As", 9.74, 0.18, -1.94], ["As", 3.88, -7.65, -0.03], ["As", 9.66, -1.94, 0.23], ["As", 9.55, -7.91, 5.77], ["As", 11.54, -5.79, 5.83], ["As", 13.58, -3.71, 5.87], ["As", 11.48, 3.88, 0.07], ["Ir", 17.25, -3.86, -9.65], ["Ir", 17.29, -5.78, -7.67], ["Ir", 17.27, -7.69, -5.77], ["Ir", 15.43, -11.54, -3.8], ["Ir", 17.33, -9.59, -3.85], ["Ir", 19.24, -7.66, -3.85], ["Ir", 17.54, -11.54, -2.04], ["Ir", 11.48, -5.8, -9.62], ["Ir", 13.21, -3.69, -9.58], ["Ir", 15.34, -1.98, -9.57], ["Ir", 9.6, -9.64, -7.69], ["Ir", 11.53, -7.71, -7.71], ["Ir", 13.44, -5.77, -7.7], ["Ir", 15.35, -3.86, -7.68], ["Ir", 9.64, -11.59, -5.76], ["Ir", 11.55, -9.63, -5.8], ["Ir", 13.46, -7.71, -5.76], ["Ir", 15.36, -5.81, -5.77], ["Ir", 17.16, -3.85, -5.77], ["Ir", 9.63, -13.49, -3.82], ["Ir", 11.57, -11.56, -3.86], ["Ir", 13.48, -9.66, -3.83], ["Ir", 15.38, -7.72, -3.86], ["Ir", 17.28, -5.77, -3.83], ["Ir", 9.6, -15.4, -1.9], ["Ir", 11.56, -13.5, -2.01], ["Ir", 13.51, -11.64, -1.87], ["Ir", 15.44, -9.61, -1.91], ["Ir", 17.29, -7.67, -1.9], ["Ir", 17.34, -9.64, 0.03], ["Ir", 19.26, -7.68, 0.03], ["Ir", 5.71, -7.71, -9.65], ["Ir", 9.31, -4.02, -9.65], ["Ir", 7.66, -7.77, -7.63], ["Ir", 9.67, -5.77, -7.63], ["Ir", 13.52, -1.87, -7.63], ["Ir", 15.39, 0.05, -7.67], ["Ir", 7.81, -9.71, -5.75], ["Ir", 9.63, -7.73, -5.76], ["Ir", 11.55, -5.84, -5.71], ["Ir", 13.45, -3.85, -5.77], ["Ir", 15.39, -1.87, -5.74], ["Ir", 7.74, -11.54, -3.81], ["Ir", 9.69, -9.65, -3.86], ["Ir", 11.56, -7.74, -3.81], ["Ir", 13.45, -5.8, -3.84], ["Ir", 15.34, -3.85, -3.82], ["Ir", 7.71, -13.43, -1.91], ["Ir", 9.69, -11.56, -1.92], ["Ir", 11.54, -9.66, -1.9], ["Ir", 13.49, -7.76, -1.9], ["Ir", 17.32, -3.84, -1.93], ["Ir", 7.65, -15.48, 0.02], ["Ir", 11.58, -11.58, 0.02], ["Ir", 13.45, -9.64, 0.05], ["Ir", 15.37, -7.76, 0.04], ["Ir", 17.3, -5.78, 0.03], ["Ir", 13.58, -11.75, 1.83], ["Ir", 15.39, -9.67, 1.99], ["Ir", 17.29, -7.72, 1.91], ["Ir", 3.82, -7.72, -7.68], ["Ir", 5.8, -5.73, -7.78], ["Ir", 7.72, -3.84, -7.59], ["Ir", 7.68, -5.8, -5.79], ["Ir", 9.62, -3.85, -5.69], ["Ir", 11.49, -1.9, -5.7], ["Ir", 13.44, 0.0, -5.76], ["Ir", 5.72, -9.6, -3.99], ["Ir", 7.76, -7.74, -3.87], ["Ir", 9.59, -5.81, -3.84], ["Ir", 11.55, -3.87, -3.86], ["Ir", 13.44, -1.92, -3.85], ["Ir", 15.37, -0.01, -3.82], ["Ir", 5.73, -11.57, -1.93], ["Ir", 9.67, -7.75, -1.88], ["Ir", 11.59, -5.82, -1.9], ["Ir", 13.45, -3.88, -1.89], ["Ir", 15.34, -1.97, -1.9], ["Ir", 7.65, -11.53, 0.0], ["Ir", 9.64, -9.67, 0.06], ["Ir", 11.55, -7.73, 0.05], ["Ir", 13.47, -5.81, 0.03], ["Ir", 15.39, -3.82, 0.07], ["Ir", 7.68, -13.53, 1.94], ["Ir", 9.64, -11.58, 1.94], ["Ir", 11.6, -9.68, 1.98], ["Ir", 13.47, -7.71, 1.95], ["Ir", 15.4, -5.8, 1.93], ["Ir", 17.3, -3.86, 1.99], ["Ir", 15.43, -7.72, 3.87], ["Ir", 17.33, -5.84, 3.87], ["Ir", 3.98, -5.84, -5.74], ["Ir", 5.71, -3.83, -5.84], ["Ir", 7.68, -1.98, -5.74], ["Ir", 3.76, -7.75, -3.81], ["Ir", 7.48, -3.96, -3.83], ["Ir", 9.53, -2.11, -3.66], ["Ir", 11.58, -0.01, -3.82], ["Ir", 13.47, 1.95, -3.83], ["Ir", 5.78, -7.73, -1.96], ["Ir", 7.77, -5.89, -1.87], ["Ir", 11.57, -1.91, -1.88], ["Ir", 13.48, -0.01, -1.89], ["Ir", 5.7, -9.62, 0.05], ["Ir", 7.68, -7.73, 0.03], ["Ir", 9.65, -5.84, 0.06], ["Ir", 11.6, -3.89, 0.04], ["Ir", 13.47, -1.94, 0.03], ["Ir", 15.42, -0.06, -0.02], ["Ir", 5.78, -11.54, 1.92], ["Ir", 7.72, -9.64, 1.92], ["Ir", 9.62, -7.74, 1.98], ["Ir", 11.52, -5.78, 1.97], ["Ir", 13.46, -3.87, 1.97], ["Ir", 15.38, -1.92, 1.99], ["Ir", 7.68, -11.54, 3.82], ["Ir", 9.63, -9.64, 3.84], ["Ir", 11.48, -7.63, 3.89], ["Ir", 13.49, -5.8, 3.85], ["Ir", 15.39, -3.87, 3.84], ["Ir", 13.49, -7.73, 5.74], ["Ir", 15.41, -5.89, 5.77], ["Ir", 3.62, -3.76, -4.0], ["Ir", 5.71, -1.91, -3.92], ["Ir", 7.77, -0.02, -3.98], ["Ir", 3.88, -5.66, -2.03], ["Ir", 11.56, 1.9, -1.93], ["Ir", 13.39, 3.83, -1.78], ["Ir", 5.77, -5.84, 0.01], ["Ir", 7.7, -3.91, 0.04], ["Ir", 11.62, 0.02, 0.06], ["Ir", 13.52, 1.88, 0.06], ["Ir", 5.79, -7.73, 1.97], ["Ir", 7.69, -5.81, 1.94], ["Ir", 9.62, -3.84, 1.92], ["Ir", 11.58, -1.92, 1.97], ["Ir", 13.49, 0.01, 1.96], ["Ir", 5.79, -9.67, 3.82], ["Ir", 7.7, -7.71, 3.9], ["Ir", 9.6, -5.75, 3.82], ["Ir", 11.53, -3.85, 3.85], ["Ir", 13.48, -1.93, 3.91], ["Ir", 15.4, 0.02, 3.86], ["Ir", 5.63, -11.47, 5.91], ["Ir", 7.63, -9.69, 5.81], ["Ir", 15.42, -1.77, 5.79], ["Ir", 11.62, -7.83, 7.73], ["Ir", 13.52, -5.82, 7.67], ["Ir", 15.53, -3.85, 7.47], ["Ir", 1.9, -3.86, -1.93], ["Ir", 3.84, -1.96, -1.95], ["Ir", 5.73, -0.01, -1.94], ["Ir", 3.79, -3.88, 0.05], ["Ir", 5.79, -1.95, 0.01], ["Ir", 7.68, -0.01, 0.02], ["Ir", 9.69, 1.99, 0.1], ["Ir", 3.85, -5.78, 1.96], ["Ir", 5.78, -3.86, 1.92], ["Ir", 7.67, -1.93, 1.95], ["Ir", 9.62, 0.04, 1.93], ["Ir", 11.56, 1.92, 1.99], ["Ir", 3.86, -7.7, 3.86], ["Ir", 5.81, -5.8, 3.86], ["Ir", 7.7, -3.86, 3.85], ["Ir", 9.62, -1.91, 3.86], ["Ir", 11.55, -0.03, 3.88], ["Ir", 5.8, -7.72, 5.81], ["Ir", 7.7, -5.75, 5.78], ["Ir", 9.63, -3.84, 5.79], ["Ir", 11.51, -1.93, 5.77], ["Ir", 5.77, -9.62, 7.79], ["Ir", 7.67, -7.71, 7.73], ["Ir", 9.64, -5.82, 7.62], ["Ir", 1.91, -1.94, 0.01], ["Ir", 3.86, -0.02, -0.02], ["Ir", 5.8, 1.94, -0.08], ["Ir", 1.92, -3.89, 1.95], ["Ir", 3.86, -1.92, 1.92], ["Ir", 5.75, 0.01, 1.94], ["Ir", 3.91, -3.87, 3.86], ["Ir", 3.91, -5.77, 5.78], ["Ir", 3.86, -7.66, 7.76], ["Ir", 7.71, -17.35, -1.92]]}, "run_times": ["relaxations with the learned potential PET-MAD, and not DFT, 4 runs (208 atoms): 32 to 93 s each on 4 vCPUs (AMD EPYC, Intel Xeon).", "PBEsol relaxation, in VASP, 6 runs (208 atoms): 906 to 11,455 s each on 32 vCPUs (AMD EPYC, Intel Xeon).", "r²SCAN single point with optical matrix elements, in VASP, 6 runs (208 atoms): 3,081 to 8,514 s each on 32 vCPUs (AMD EPYC, Intel Xeon).", "PBEsol single point with optical matrix elements, in VASP, 6 runs (208 atoms): 2,370 to 6,695 s each on 32 vCPUs (AMD EPYC, Intel Xeon).", "LDA single point with optical matrix elements, in VASP, 6 runs (208 atoms): 1,721 to 4,766 s each on 32 vCPUs (AMD EPYC, Intel Xeon)."]}